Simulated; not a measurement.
{"formula": "Au6Ge2Sb", "space_group": "C2/m", "property": "orbital make-up of the electronic states", "method": {"name": "r²SCAN, with Löwdin's projections of the states", "program": "our DFT code", "known_error": "In our tests on 61 crystals, our DFT code and VASP agreed within 0.05 eV on a centre and 1 point on a share nine times in ten, but another choice of orbitals often changes a share by 10 to 60% of itself, and typically moves a centre by 0.1 eV, or by 0.3 for an early metal's d and 0.7 for a metal's p."}, "notes": ["Our DFT code projects the states on free atoms' orbitals, made orthogonal by Löwdin's method, and our own script averages over energy, so counts and shares are approximate.", "A shell's centre is the mean energy of the middle 80% of its filled states, over all its element's atoms, and its marks are the means around their 10% and 90% points. Its count includes its share of the bonds, so a formally empty shell has one too.", "Energies are from the Fermi level, and states are counted down to −12 eV, or −17 for Ge 4s, Ge 4p, Sb 5s and Sb 5p. A shell may have gaps between its marks, so its centre is a mean and needn't be a level. Weight in a distant band can pull a mark far out, and the centre too.", "Densities of states are of both spins, and are converged to about 5%, except beside narrow peaks and in dips. Those at the Fermi level are averaged over about 0.1 eV, so beside a steep edge they take in its tail.", "The rest of the states lies in shells that aren't named, such as most elements' outer s, or in no orbital, as between the atoms. Most metals' empty p shells aren't projected on, so their neighbours' counts and shares take in part of that weight.", "These states are calculated without spin–orbit coupling, which would split Au 5d and Sb 5p."], "values": {"filled_shells": {"Au 5d": {"electrons_per_atom": 9.6, "centre_eV": -4.67, "lower_mark_eV": -6.2, "upper_mark_eV": -3.0}, "Ge 4s": {"electrons_per_atom": 1.8, "centre_eV": -8.17, "lower_mark_eV": -10.6, "upper_mark_eV": -1.6}, "Ge 4p": {"electrons_per_atom": 2.6, "centre_eV": -3.94, "lower_mark_eV": -7.0, "upper_mark_eV": -0.6}, "Sb 5s": {"electrons_per_atom": 1.8, "centre_eV": -9.41, "lower_mark_eV": -11.4, "upper_mark_eV": -2.1}, "Sb 5p": {"electrons_per_atom": 3.3, "centre_eV": -3.95, "lower_mark_eV": -6.9, "upper_mark_eV": -0.6}}, "states_at_the_fermi_level_per_eV_per_atom": 0.35, "mean_states_per_eV_per_atom_in_ranges_from_the_fermi_level": {"−1.5 to 0 eV": 0.36, "−0.3 to 0 eV": 0.35, "0 to 0.3 eV": 0.37, "0 to 1.5 eV": 0.38}, "shares_at_the_fermi_level_percent": {"Ge 4p": 30, "Au 5d": 19, "Sb 5p": 18, "Ge 4s": 5, "Sb 5s": 1, "the rest": 27}, "states_at_the_fermi_level_per_eV_per_atom_of_its_element": {"Au 5d": 0.098, "Ge 4s": 0.079, "Ge 4p": 0.47, "Sb 5s": 0.044, "Sb 5p": 0.56}}, "structure": {"cell": {"a": 11.836, "b": 3.752, "c": 8.207, "beta": 99.94}, "sites": [["Au", "4i", 0.0143, 0, 0.6684], ["Au", "4i", 0.303, 0, 0.3012], ["Au", "4i", 0.3216, 0, 0.9417], ["Ge", "4i", 0.3565, 0, 0.6217], ["Sb", "2a", 0, 0, 0]], "relaxed_in": "r²SCAN", "starting_structure": "a calculated one from the Alexandria database"}, "ground_state": {"method": "r²SCAN", "program": "our DFT code", "energy_above_hull_meV_per_atom": 89, "magnetic_order": "none"}, "notes_on_the_results": {"notes": ["Within 1.5 eV of the Fermi level the density of states, per eV and atom and averaged over about 0.1 eV, is highest (0.43) at +1.00 eV. Within 1.5 eV of the Fermi level it is lowest (0.31) at −0.40 eV."]}, "run_times": {"this_property": ["Our DFT code, r²SCAN single point with density of states (9 atoms, 500 k-points, 2,592-point k-mesh for the density of states): 61 s on 16 vCPUs (AMD EPYC)."]}}